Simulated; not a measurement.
{"formula": "C30H24N4", "space_group": "P-1", "property": "band gap", "method": {"name": "HSE06, without phonons or spin–orbit coupling, but for the values that name the coupling", "program": "dft", "known_error": ""}, "notes": ["Coordinates of k are in the reciprocal axes of the conventional cell."], "structure": {"cell": {"a": 5.852, "b": 7.015, "c": 13.708, "alpha": 88.73, "beta": 72.75, "gamma": 84.86}, "sites": [["C", "2i", 0.0048, 0.4626, 0.0469], ["C", "2i", 0.0275, 0.9764, 0.2285], ["C", "2i", 0.1048, 0.5135, 0.7199], ["C", "2i", 0.0583, 0.9215, 0.1282], ["C", "2i", 0.1513, 0.5903, 0.6227], ["C", "2i", 0.2187, 0.3442, 0.0322], ["C", "2i", 0.2609, 0.5371, 0.7774], ["C", "2i", 0.2676, 0.8148, 0.0759], ["C", "2i", 0.3524, 0.6917, 0.5805], ["C", "2i", 0.3379, 0.3495, 0.9279], ["C", "2i", 0.3924, 0.7784, 0.4767], ["C", "2i", 0.4636, 0.6356, 0.7366], ["C", "2i", 0.3967, 0.8341, 0.225], ["C", "2i", 0.5084, 0.7117, 0.6387], ["C", "2i", 0.4423, 0.7634, 0.1253], ["H", "2i", 0.0285, 0.5715, 0.5785], ["H", "2i", 0.0813, 0.0398, 0.9077], ["H", "2i", 0.0514, 0.5653, 0.2481], ["H", "2i", 0.1363, 0.9425, 0.7279], ["H", "2i", 0.2585, 0.8982, 0.4776], ["H", "2i", 0.2788, 0.2559, 0.0867], ["H", "2i", 0.3735, 0.6739, 0.4224], ["H", "2i", 0.2954, 0.7667, -0.0016], ["H", "2i", 0.3364, 0.207, 0.3906], ["H", "2i", 0.4682, 0.1924, 0.7353], ["H", "2i", 0.4165, 0.344, 0.2183], ["H", "2i", 0.5705, 0.8299, 0.4478], ["N", "2i", 0.2005, 0.469, 0.8795], ["N", "2i", 0.1954, 0.9367, 0.2759]], "relaxed_in": "r²SCAN+rVV10", "starting_structure": "a measured one from the Crystallography Open Database"}, "values": {"band_gap_eV": 2.82, "gap_type": "direct", "valence_top_at": "zone-boundary point k = (0, 0.5, 0)", "conduction_bottom_at": "zone-boundary point k = (0, 0.5, 0)", "least_direct_gap_eV": 2.82, "band_gap_with_spin_orbit_eV": 2.82}, "ground_state": {"method": "r²SCAN+rVV10", "program": "dft", "energy_above_hull_meV_per_atom": 194, "band_gap_eV": 2.24, "magnetic_order": "none"}, "notes_on_the_results": {"notes": ["The conduction bands are as low at the zone-boundary point k = (0.5, 0.5, 0.5), to within 0.01 eV.", "Spin–orbit coupling doesn't change the gap in r²SCAN on this structure, and so is taken not to change HSE06's.", "The remaining notes are on the crystal's structure and ground state.", "Its volume ends 7% smaller than in the measured structure from which it began. The calculation leaves out thermal and zero-point expansion."]}, "run_times": {"this_property": ["HSE06 single point with band energies (58 atoms, 24 k-points, bands at 5 k-points): 62 s on 32 vCPUs (Intel Xeon).", "r²SCAN single point, 2 runs (58 atoms): 10 s (24 k-points) and 31 s (80 k-points) on 16 vCPUs (Intel Xeon).", "r²SCAN single point with band energies, 2 runs (58 atoms, 24 k-points): 11 s (bands at 39 k-points) and 27 s (bands at 80 k-points) on 16 vCPUs.", "r²SCAN+SOC single point with band energies (58 atoms, 24 k-points, with a search for the band edges over many further k-points): 23 s on 16 vCPUs (Intel Xeon).", "Together these used 60 vCPU-minutes.", "Of these, the runs added for a study of the band edges with spin–orbit coupling (methods run: r²SCAN, r²SCAN+SOC) used 27 vCPU-minutes.", "A calculation may also rest on runs that weren't added for it."]}}